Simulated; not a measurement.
{"formula": "Au6Ge2Sb", "space_group": "C2/m", "property": "electric field gradients and quadrupole couplings", "method": {"name": "r²SCAN", "program": "dft", "known_error": "These runs use's own PAW data, which differ from the ground state's."}, "notes": ["The gradients are for atoms at rest. Vzz is the tensor's principal value of largest size. A coupling is the size of eQVzz/h, for the isotope's tabulated quadrupole moment Q (Stone, IAEA, INDC(NDS)-0833, 2021). A site's number counts its element's sites in the structure's order.", "Spin–orbit coupling is left out, which can move the gradients at and beside Au and Sb. In our tests it moved some heavy elements' by next to nothing, and Bi's in Bi₂Se₃ by over half."], "caution": "Some of these results are doubtful; see the notes after them.", "structure": {"cell": {"a": 11.836, "b": 3.752, "c": 8.207, "beta": 99.94}, "sites": [["Au", "4i", 0.0143, 0, 0.6684], ["Au", "4i", 0.303, 0, 0.3012], ["Au", "4i", 0.3216, 0, 0.9417], ["Ge", "4i", 0.3565, 0, 0.6217], ["Sb", "2a", 0, 0, 0]], "relaxed_in": "r²SCAN", "starting_structure": "a calculated one from the Alexandria database"}, "values": {"sites": {"Au1": {"Vzz_1e21_V_per_m2": -5.98, "asymmetry": 0.57, "Vzz_axis": "along c (along its bonds to Au and Sb)", "isotope": "197Au", "quadrupole_coupling_size_MHz": 79.0, "highest_NQR_line_MHz": 41.6}, "Au2": {"Vzz_1e21_V_per_m2": -6.26, "asymmetry": 0.42, "Vzz_axis": "towards a neighbouring Ge", "isotope": "197Au", "quadrupole_coupling_size_MHz": 82.7, "highest_NQR_line_MHz": 42.6}, "Au3": {"Vzz_1e21_V_per_m2": -4.07, "asymmetry": 0.07, "Vzz_axis": "at 24° to its shortest bond (to Ge)", "isotope": "197Au", "quadrupole_coupling_size_MHz": 53.9, "highest_NQR_line_MHz": 27.0}, "Ge": {"Vzz_1e21_V_per_m2": -3.35, "asymmetry": 0.5, "isotope": "73Ge", "quadrupole_coupling_size_MHz": 15.9, "highest_NQR_line_MHz": 2.59}, "Sb": {"Vzz_1e21_V_per_m2": -8.64, "asymmetry": 0.15, "isotope": "121Sb", "quadrupole_coupling_size_MHz": 113, "highest_NQR_line_MHz": 33.9}}}, "ground_state": {"method": "r²SCAN", "program": "dft", "energy_above_hull_meV_per_atom": 89, "magnetic_order": "none"}, "notes_on_the_results": {"notes": ["By Löwdin's projections in the DFT code, Au1's d orbitals hold 9.63 electrons, and dxy + dx²−y² − (dxz + dyz)/2 − dz² is 0.00, with z along the axis of Vzz; Au2's d orbitals hold 9.66 electrons, and dxy + dx²−y² − (dxz + dyz)/2 − dz² is +0.04, with z along the axis of Vzz; Au3's d orbitals hold 9.67 electrons, and dxy + dx²−y² − (dxz + dyz)/2 − dz² is 0.00, with z along the axis of Vzz. These counts move charge from anions to cations, so they compare only between sites with like neighbours, and to about 0.03 electron. A positive imbalance makes Vzz more positive, but uneven p orbitals, which aren't counted, often outweigh it.", "The gradient at Au1, Au2 and Au3 is less sure than the known error says. Those of linear gold(I) were 11 to 38% too small, and those of square-planar gold(III) up to 1.9 mm/s off, most of all where the measured one is near zero.", "At Ge and Sb, a coarser mesh of k-points may change the gradient by up to a quarter, or by 0.04 × 10²¹ V/m² where it is small."]}, "run_times": {"this_property": ["r²SCAN single point with electric field gradients (9 atoms, 2,400 k-points): 1.9 min on 16 vCPUs (Intel Xeon).", "r²SCAN single point with electric field gradients on a coarser k-mesh as a check (9 atoms, 1,152 k-points): 1.7 min on 4 vCPUs (Intel Xeon).", "r²SCAN single point (9 atoms, 540 k-points): 17 s on 16 vCPUs (AMD EPYC).", "Together these used 41 vCPU-minutes."]}}